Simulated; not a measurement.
{"formula": "Sr5In4Al", "space_group": "P4/mmm", "property": "plasma frequency and Fermi velocity", "method": {"name": "r²SCAN", "program": "The DFT code and BoltzTraP2 26.3.1", "known_error": "In our tests on 28 metals, its plasma frequencies missed the measured ones by 13% in the median and were mostly too high, most of all in the magnets Fe and FeSn, at 1.7 and 2.6 times the measured."}, "notes": ["BoltzTraP2 interpolated the bands from 180 irreducible k-points. The sums over the Fermi surface are at 300 K, without spin–orbit coupling. The plasma frequency is Drude's, unscreened. All electrons are taken to have one mean free path λ, which isn't calculated. Correlations that make electrons heavier are left out."], "structure": {"cell": {"a": 4.035, "c": 20.179}, "sites": [["Sr", "1a", 0, 0, 0], ["Sr", "2g", 0, 0, 0.2025], ["Sr", "2g", 0, 0, 0.4042], ["In", "2h", 0.5, 0.5, 0.101], ["In", "2h", 0.5, 0.5, 0.304], ["Al", "1d", 0.5, 0.5, 0.5]], "relaxed_in": "r²SCAN", "starting_structure": "a calculated one from the Alexandria database"}, "values": {"plasma_frequency_eV": 5.35, "rms_fermi_velocity_1e5_m_per_s": 8.53, "resistivity_times_mean_free_path_1e-16_ohm_m2": 15.1, "lowest_plasma_frequency_eV": 5.11, "highest_plasma_frequency_eV": 5.47, "resistivity_times_mean_free_path_along_best_axis_1e-16_ohm_m2": 14.2, "resistivity_times_mean_free_path_along_worst_axis_1e-16_ohm_m2": 17.3}, "ground_state": {"method": "r²SCAN", "program": "dft", "energy_above_hull_meV_per_atom": 56, "magnetic_order": "none"}, "notes_on_the_results": {"notes": ["The plasma frequency is 5.47 eV in the ab plane and 5.11 along c, with a root mean square of 5.35. On their own k-mesh, these sums have 0.50 states per eV and atom at the Fermi level.", "The resistivity times λ is 14.2 × 10⁻¹⁶ Ω m² in the ab plane and 17.3 along c, with a harmonic mean of 15.1."]}, "run_times": {"this_property": ["r²SCAN single point with band energies (10 atoms, 128 k-points, bands at 40 k-points): 30 s on 4 vCPUs (Intel Xeon).", "r²SCAN single point with band energies, 4 runs (10 atoms, 128 k-points): from 13 s (bands at 180 k-points) to 28 s (bands at 320 k-points) on 16 vCPUs (Intel Xeon), summing to 90 s.", "BoltzTraP2, band interpolation and Boltzmann transport, 3 runs (10 atoms, 11 bands): from 8 s (40 irreducible k-points) to 13 s (180 irreducible k-points) on 4 vCPUs (AMD EPYC), summing to 31 s.", "Together these used 28 vCPU-minutes."]}}